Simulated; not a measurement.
{"formula": "Ca2ZnMoO6", "space_group": "P2_1/c", "property": "Bader charges", "method": {"name": "r²SCAN, with Bader's analysis of the density", "program": "our DFT code", "known_error": "In our tests on over 100 crystals, our DFT code's and VASP's mean charges of an element differed by 0.01 e in the median, and by about 0.3 e at most, in perchlorates, where our DFT code's match a calculation with all the electrons."}, "notes": ["A Bader charge is not an oxidation state: in a salt it's usually smaller, and in an alloy it also counts how the atoms share the space.", "Our own script averages the atoms' charges, and gives any maximum of the density on a bond between two like atoms of a non-metal or metalloid to those atoms.", "The remaining notes are on the crystal's structure and ground state.", "The gap in r²SCAN is typically 20 to 30% too narrow, by our tests."], "structure": {"cell": {"a": 5.393, "b": 5.59, "c": 9.36, "beta": 124.9}, "sites": [["Ca", "4e", 0.2341, 0.0569, 0.7476], ["Zn", "2a", 0, 0, 0], ["Mo", "2d", 0.5, 0, 0.5], ["O", "4e", 0.1667, 0.1906, 0.4546], ["O", "4e", 0.2618, 0.716, 0.4483], ["O", "4e", 0.3533, 0.03, 0.2599]], "relaxed_in": "r²SCAN", "starting_structure": "a calculated one from the Alexandria database"}, "values": {"mean_charges_e": {"Ca": 1.61, "Zn": 1.4, "Mo": 2.85, "O": -1.25}, "mean_basin_volumes_Å3": {"Ca": 11.3, "Zn": 8.5, "Mo": 8.3, "O": 12.7}}, "ground_state": {"method": "r²SCAN", "program": "our DFT code", "energy_above_hull_meV_per_atom": 33, "magnetic_order": "none"}, "run_times": {"this_property": ["Our DFT code, r²SCAN single point with Bader charges (20 atoms, 180 k-points): 12 s on 16 vCPUs (AMD EPYC)."]}}